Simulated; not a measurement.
{"formula": "Mg4In5Bi2", "space_group": "P-1", "property": "Bader charges", "method": {"name": "r²SCAN, with Bader's analysis of the density", "program": "our DFT code", "known_error": "In our tests on over 100 crystals, our DFT code's and VASP's mean charges of an element differed by 0.01 e in the median, and by about 0.3 e at most, in perchlorates, where our DFT code's match a calculation with all the electrons."}, "notes": ["Sites are numbered by element in the order of the structure's list, and are given only where an element's atoms differ by 0.05 e or more.", "A Bader charge is not an oxidation state: in a salt it's usually smaller, and in an alloy it also counts how the atoms share the space.", "Our own script averages the atoms' charges, and gives any maximum of the density on a bond between two like atoms of a non-metal or metalloid to those atoms.", "Electrons between the atoms, as in an electride, count as an atom's unless the density has a maximum there.", "The values leave out spin–orbit coupling."], "caution": "The crystal's structure or ground state is in some doubt; see the notes after the results.", "values": {"mean_charges_e": {"Mg": 1.43, "In": -0.7, "Bi": -1.09}, "charges_of_unlike_sites_e": {"In1": -0.8, "In2": -0.73, "In3": -0.63}, "mean_basin_volumes_Å3": {"Mg": 8.6, "In": 33.3, "Bi": 42.3}}, "structure": {"cell": {"a": 5.939, "b": 6.13, "c": 8.333, "alpha": 102.9, "beta": 83.6, "gamma": 104.85}, "sites": [["Mg", "2i", 0.0384, 0.8265, 0.6283], ["Mg", "2i", 0.4934, 0.9149, 0.1663], ["In", "1a", 0, 0, 0], ["In", "2i", 0.4503, 0.2361, 0.5073], ["In", "2i", 0.4591, 0.4003, 0.1678], ["Bi", "2i", 0.0054, 0.6361, 0.2589]], "relaxed_in": "r²SCAN", "starting_structure": "a calculated one from the Alexandria database"}, "ground_state": {"method": "r²SCAN", "program": "our DFT code", "energy_above_hull_meV_per_atom": 120, "magnetic_order": "none"}, "notes_on_the_results": {"notes": ["The remaining notes are on the crystal's structure and ground state.", "The crystal's relaxation moved far from the starting structure."]}, "run_times": {"this_property": ["Our DFT code, r²SCAN single point with Bader charges (11 atoms, 336 k-points): 23 s on 16 vCPUs (AMD EPYC)."]}}